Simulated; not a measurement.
{"formula": "Pb5Cu2(CO3)(SO4)3(OH)6", "space_group": "Pmn2_1", "property": "altermagnetism and spin splitting", "method": {"name": "r²SCAN+U+rVV10 (U = 3 eV on Cu)", "program": "dft", "known_error": "Its classing of a given order agreed with a second analysis for all 137 antiferromagnets in our tests, and r²SCAN overstated the largest splitting by 40% in the one metal that we set against photoemission (Yang et al., arXiv:2405.12575)."}, "notes": ["These values belong to the calculated collinear order, which may well not be the real one, and another order would have others.", "The remaining notes are on the crystal's structure and ground state.", "In our tests on ten oxides and oxychlorides of divalent Cu, the gap in r²SCAN with a U missed measured ones by 0.4 eV on average, and was from 1.0 too narrow to 0.4 too wide.", "r²SCAN+U+rVV10 can choose the wrong magnetic order, or give one to a crystal that really has none.", "Where Cu is beyond divalent, the gap and the moments can be false: r²SCAN with a U gave both to LaCuO₃, whose films are paramagnetic metals (Wang et al., arXiv:2504.07369, 2025)."], "caution": "Some of these results are doubtful; see the notes after them.", "values": {"is_altermagnet": true, "largest_spin_moment_within_a_sphere_μB": 0.73, "wave_type": "d", "mean_splitting_in_the_top_1_eV_of_filled_states_eV": 0.003, "mean_splitting_in_the_bottom_1_eV_of_empty_states_eV": 0.001, "largest_splitting_in_those_filled_states_eV": 0.028, "is_clearly_below_other_sorts_of_order": false, "best_other_order_less_best_altermagnet_meV_per_magnetic_atom": 0.0}, "structure": {"cell": {"a": 20.011, "b": 7.049, "c": 6.536}, "sites": [["Pb", "2a", 0, 0.0963, 0], ["Pb", "4b", 0.0991, 0.4133, 0.4648], ["Pb", "4b", 0.1628, 0.891, 0.4275], ["Cu", "4b", 0.2491, 0.4897, 0.2015], ["H", "4b", 0.1324, 0.6301, 0.1182], ["H", "4b", 0.1371, 0.6683, 0.7849], ["H", "4b", 0.251, 0.2426, 0.4665], ["C", "2a", 0, 0.845, 0.4196], ["S", "2a", 0, 0.5706, 0.9653], ["S", "4b", 0.1629, 0.1244, 0.9544], ["O", "2a", 0, 0.0177, 0.3557], ["O", "2a", 0, 0.4426, 0.1499], ["O", "2a", 0, 0.4424, 0.7842], ["O", "4b", 0.0551, 0.757, 0.4535], ["O", "4b", 0.0599, 0.6939, 0.9667], ["O", "4b", 0.1156, 0.1825, 0.1201], ["O", "4b", 0.1241, 0.1043, 0.763], ["O", "4b", 0.1607, 0.6038, 0.2365], ["O", "4b", 0.1637, 0.6328, 0.6662], ["O", "4b", 0.1942, 0.9431, 1.0142], ["O", "4b", 0.2158, 0.2699, 0.9318], ["O", "4b", 0.2258, 0.3604, 0.4574]], "relaxed_in": "r²SCAN+U+rVV10 (U = 3 eV on Cu)", "starting_structure": "a measured one from the Crystallography Open Database"}, "ground_state": {"method": "r²SCAN+U+rVV10", "program": "dft", "energy_above_hull_meV_per_atom": 0, "magnetic_order": "antiferromagnetic"}, "notes_on_the_results": {"notes": ["In the calculated order, spins are opposed in all of the Cu–Cu pairs at 3.27 Å. The real crystal's pattern can be another.", "It is an altermagnet, of d-wave type. No translation or inversion takes one spin's atoms to the other's, but a twofold screw rotation does. So the two spins' bands are split, with a sign that changes across two surfaces through Γ. Of the orders that were searched, the best that isn't an altermagnet lies within 0.5 meV per Cu of it, which is too close to rank. That compares the best order of each sort on the structure and k-points of the search's rougher runs, and so leaves out what each gains by relaxing. The two oppose about the same shares of the near pairs of spins, so a list of orders by those shares may show them as one. An order that alternates from cell to cell is no altermagnet. For each of the 7 distinct ways to double the cell, the one that is most like this order was also run, with no atom moved from this order's own relaxed structure. The lowest of those, which alternates across the (010) planes, lies within 0.5 meV per Cu of it, which is too close to rank. The energy that is given for the best other order counts the lowest of the doubled cells too.", "The splittings leave out spin–orbit coupling, and are between each band and the same band of the other spin at its k-point. A mean splitting is over a mesh of 251 k-points that is skewed to keep off the planes where symmetry allows no splitting. The largest splitting found in the top 1 eV of the filled states is 0.028 eV, between −0.90 and −0.87 eV from the valence top, at a point near k = (0.24, 0.49, 0.08). Bands are paired in order of energy, which understates a splitting where they cross. Here k is in the reciprocal axes of the conventional cell.", "The remaining notes are on the crystal's structure and ground state.", "In rougher runs, whose k-points may differ, another magnetic order lies only 1.0 meV per Cu above the one that is given, and has a gap in r²SCAN+U+rVV10 that is about 0.3 eV narrower."]}, "run_times": {"this_property": ["r²SCAN+U+rVV10 single point with band energies (76 atoms, 50 k-points, bands at 125 k-points, spin-polarised): 4.4 min on 16 vCPUs (AMD EPYC).", "r²SCAN+U+rVV10 single point, 8 runs (spin-polarised): from 1.8 min to 4.7 min (both of those: 152 atoms, 16 k-points) on 16 vCPUs, summing to 24 min.", "Together these used 7.5 vCPU-hours."]}}